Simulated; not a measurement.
{"formula": "La3InSn6", "space_group": "Cmmm", "property": "relaxed structure and formation energy", "method": {"name": "r²SCAN", "program": "dft", "known_error": "On alloys and other crystals with few anions or none in our tests, it missed measured formation enthalpies by 0.05 eV per atom and volumes by 1.5% on average. Its competing phases and elements may have used any of our builds. Put on one zero, their energies agreed within 0.13 meV per atom in nine of ten, but about one magnetic run in fifty ended in another state."}, "notes": ["A learned potential took the relaxation's first steps, and DFT finished it. No distortion of lower symmetry was looked for, except any that an order of spins or orbitals brings, so the crystal may be unstable against one.", "The values with spin–orbit coupling rest on a further run, with no atom moved. All the others leave it out.", "The hull is built from a list of measured and predicted phases of these elements, in the same method. Most of those were relaxed by a learned potential and then loosely by DFT, which in a few left the potential's cell as it was.", "The states at the Fermi level are averaged over about 0.1 eV.", "A label such as La1 counts that element's sites, in the structure's order.", "The formation energy is relative to double hcp La, tetragonal In and grey Sn.", "Our list of phases has no other structure of this formula, so none was compared.", "r²SCAN puts grey tin, the reference for Sn, about 0.1 eV per atom too far below white tin, the metal (against the real difference in Mehl et al., arXiv:2010.07168). So a metal's formation energy can be about 0.1 eV too high for each Sn atom, as our fit to measured intermetallics also finds, with a wide scatter. That changes its energy above the hull only where elemental Sn is a competing phase."], "structure": {"cell": {"a": 4.604, "b": 26.532, "c": 4.712}, "sites": [["La", "2a", 0, 0, 0], ["La", "4i", 0, 0.182, 0], ["In", "2c", 0.5, 0, 0.5], ["Sn", "4i", 0, 0.4082, 0], ["Sn", "4j", 0, 0.0921, 0.5], ["Sn", "4j", 0, 0.2863, 0.5]], "relaxed_in": "r²SCAN", "before_relaxation": {"source": "a guess, made by putting other elements into another crystal's structure, and relaxing or resizing it with learned potentials", "space_group": "Cmmm", "cell": {"a": 4.616, "b": 26.001, "c": 4.701}, "sites": [["La", "2a", 0, 0, 0], ["La", "4i", 0, 0.183, 0], ["In", "2c", 0.5, 0, 0.5], ["Sn", "4i", 0, 0.408, 0], ["Sn", "4j", 0, 0.0927, 0.5], ["Sn", "4j", 0, 0.2884, 0.5]]}}, "values": {"formation_energy_eV_per_atom": -0.67, "energy_above_hull_meV_per_atom": 8, "cohesive_energy_eV_per_atom": 4.05, "band_gap_eV": 0.0, "states_at_fermi_level_per_eV_per_atom": 0.49, "unenhanced_sommerfeld_coefficient_mJ_per_K2_per_mol_of_atoms": 1.16, "density_g_per_cm3": 7.18, "volume_Å3_per_atom": 28.78, "magnetic_order": "none", "formation_energy_with_spin_orbit_eV_per_atom": -0.673, "band_gap_with_spin_orbit_eV": 0.0, "states_at_fermi_level_with_spin_orbit_per_eV_per_atom": 0.48, "dimensions_of_bonding": 3, "is_polar": false, "nearest_neighbours_Å": {"Sn–Sn": 3.0, "La–In": 3.29, "La–Sn": 3.32}, "neighbours": {"La1": "4 In at 3.29 Å and 8 Sn (4 at 3.35 and 4 at 3.40 Å) [cuboctahedron]", "La2": "10 Sn at 3.32 to 3.63 Å", "In": "4 La at 3.29 Å and 8 Sn (4 at 3.36 and 4 at 3.39 Å) [cuboctahedron]", "Sn1": "4 Sn at 3.29 Å, 4 La (2 at 3.32 and 2 at 3.35 Å) and 2 In at 3.39 Å", "Sn2": "4 Sn at 3.29 Å, 4 La (2 at 3.35 and 2 at 3.40 Å) and 2 In at 3.36 Å", "Sn3": "2 Sn at 3.00 Å (100° apart) and 6 La (4 at 3.40 and 2 at 3.63 Å)"}, "lowest_mixture_of_other_formulas": [{"formula": "La2Sn5", "space_group": "Cmmm", "share_of_atoms": 0.467, "formation_energy_eV_per_atom": -0.641, "structure_is_from": "the Materials Project"}, {"formula": "La3InSn4", "space_group": "Fmm2", "share_of_atoms": 0.267, "formation_energy_eV_per_atom": -0.824, "structure_is_by_analogy": true}, {"formula": "LaInSn2", "space_group": "P4/mmm", "share_of_atoms": 0.267, "formation_energy_eV_per_atom": -0.595, "structure_is_from": "OQMD"}], "energy_above_that_mixture_meV_per_atom": 8}, "notes_on_the_results": {"notes": ["The relaxed crystal is itself among the listed phases, one built by analogy with a form of La₃PbSn₆.", "No lower state came from starting with parallel or opposed spins."]}, "run_times": {"relaxation_and_ground_state": ["The learned potential PET-MAD, first guess at the structure, which DFT may not use (10 atoms): 12 s on 4 vCPUs (Intel Xeon).", "r²SCAN single point, 9 runs (10 atoms): from 13 s (120 k-points, light settings) to 34 s (120 k-points, spin-polarised, light settings) on 4 vCPUs (AMD EPYC), summing to 3.2 min.", "r²SCAN single point, 3 runs: from 12 s (20 atoms, 60 k-points, spin-polarised, light settings) to 29 s (20 atoms, 100 k-points, spin-polarised, light settings) on 16 vCPUs (AMD EPYC), summing to 54 s.", "r²SCAN relaxation, 2 runs (10 atoms): 17 s (160 k-points, 6 steps) and 18 s (432 k-points, 4 steps) on 16 vCPUs (AMD EPYC).", "r²SCAN single point with band energies (10 atoms, 243 k-points, bands at 166 k-points): 14 s on 16 vCPUs (AMD EPYC).", "r²SCAN single point with density of states (10 atoms, 100 k-points, 800-point k-mesh for the density of states): 13 s on 16 vCPUs (AMD EPYC).", "r²SCAN+SOC single point with density of states (10 atoms, 100 k-points, 800-point k-mesh for the density of states): 53 s on 16 vCPUs (AMD EPYC).", "Together these used 59 vCPU-minutes."]}}